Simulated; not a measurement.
{"formula": "Co2FeGe", "space_group": "Fm-3m", "property": "surface energy and work function", "of": {"face": "(1 0 0)", "termination": "half a plane of FeGe, with 2 Co at 1.43 Å beneath it as cut"}, "method": {"name": "r²SCAN on a slab", "program": "dft", "known_error": "In our r²SCAN tests on four faces of Fe and Ni, work functions were 0.25 to 1.0 eV too low, and Fe's mean surface energy matched measurement; other magnets' are untested."}, "notes": ["The slab was started in the crystal's magnetic order, and no other was tried at the face.", "The surface stress is rough: in our test on one face of a metal, it went from 0.8 to 1.9 N/m with the mesh and the thickness.", "The moments are sizes, for each element's outermost atoms, however deep those lie. Each is within a sphere whose radius is about 0.4 of its atom's shortest bond, so a change in that bond at the face changes the value by that alone.", "The cut leaves half of one plane on each side, and a face that ends in a whole plane can have very different values.", "The cut breaks 24.6 Co–Fe (2.47 Å), 24.6 Co–Ge (2.47 Å), 24.6 Fe–Ge (2.85 Å) and 12.3 Co–Co (2.85 Å) bonds per nm², for the two new faces together.", "The slab is bare and stoichiometric. A learned potential (PET-OMat) chose its cut and starting positions, from which r²SCAN relaxed it. A reconstruction may have been missed, and no other thickness was tried.", "The remaining notes are on the crystal's structure and ground state.", "r²SCAN can give a metal moments that are too large, or that the real one lacks, and can choose the wrong order."], "structure": {"cell": {"a": 5.703}, "sites": [["Co", "8c", 0.25, 0.25, 0.25], ["Fe", "4a", 0, 0, 0], ["Ge", "4b", 0.5, 0.5, 0.5]], "relaxed_in": "r²SCAN", "starting_structure": "a calculated one from the Materials Project", "slab": {"atoms": 32, "thickness_A": 11.4, "surface_cell": {"a": 5.7, "b": 5.7, "gamma": 90.0}}}, "values": {"surface_energy_J_per_m2": 2.5, "work_function_eV": 4.27, "tensile_surface_stress_averaged_over_directions_N_per_m": 3.0, "outer_atoms_move_out_from_slab_middle_A": {"Fe": -0.18, "Ge": -0.14}, "moment_within_spheres_of_topmost_atoms_μB": {"Fe": 3.13, "Co": 1.55}, "their_moment_within_spheres_in_the_crystal_μB": {"Fe": 3.12, "Co": 1.54}}, "ground_state": {"method": "r²SCAN", "program": "dft", "energy_above_hull_meV_per_atom": 0, "magnetic_order": "ferromagnetic"}, "notes_on_the_results": {"notes": ["Another cut of this face gives 2.52 J/m², as the mean of its two sides."]}, "run_times": {"this_property": ["The learned potential PET-OMat, first guess at the structure, which DFT may not use (4 atoms): 8 s on 4 vCPUs (AMD EPYC).", "The learned potential PET-OMat, screening and relaxations of candidate slabs, 3 runs (at most 96 atoms): from 18 s (1 face) to 76 s (7 faces) on 16 vCPUs, summing to 2.1 min.", "r²SCAN relaxation in a fixed cell, 6 runs (spin-polarised, cell with vacuum): from 71 s (16 atoms, 81 k-points, 4 steps) to 16 min (32 atoms, 54 k-points, 5 steps) on 16 vCPUs, summing to 41 min.", "r²SCAN single point, 8 runs (spin-polarised): from 52 s (16 atoms, 196 k-points, cell with vacuum) to 12 min (32 atoms, 112 k-points, cell with vacuum) on 16 vCPUs, summing to 34 min.", "r²SCAN single point, 3 runs (4 atoms, spin-polarised): from 1.9 min (3,920 k-points) to 5.4 min (4,620 k-points) on 4 vCPUs (AMD EPYC), summing to 9.2 min.", "Together these used 21 vCPU-hours.", "These runs were for 6 cuts of its faces together."]}}